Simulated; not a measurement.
{"formula": "ZrTi3C2S2", "space_group": "P3m1", "property": "relaxed structure and formation energy", "method": {"name": "r²SCAN", "program": "dft", "known_error": "On compounds other than oxides and halides in our tests, it missed measured formation enthalpies by 0.06 eV per atom and volumes by 1.6% on average. Its competing phases and elements may have used any of our builds. Put on one zero, their energies agreed within 0.13 meV per atom in nine of ten, but about one magnetic run in fifty ended in another state."}, "notes": ["A learned potential took the relaxation's first steps, and DFT finished it. No distortion of lower symmetry was looked for, except any that an order of spins or orbitals brings, so the crystal may be unstable against one.", "The hull is built from a list of measured and predicted phases of these elements, in the same method. Most of those were relaxed by a learned potential and then loosely by DFT, which in a few left the potential's cell as it was.", "In our tests the cohesive energies of 22 transition metals missed by 0.4 eV per atom on average, and a compound carries its elements' errors in proportion.", "The states at the Fermi level are averaged over about 0.1 eV.", "A label such as Ti1 counts that element's sites, in the structure's order.", "Our list of phases has no other structure of this formula, so none was compared."], "values": {"formation_energy_eV_per_atom": -1.431, "energy_above_hull_meV_per_atom": 27, "cohesive_energy_eV_per_atom": 6.54, "band_gap_eV": 0.0, "states_at_fermi_level_per_eV_per_atom": 0.21, "unenhanced_sommerfeld_coefficient_mJ_per_K2_per_mol_of_atoms": 0.49, "density_g_per_cm3": 5.07, "volume_Å3_per_atom": 13.23, "magnetic_order": "none", "dimensions_of_bonding": 3, "is_polar": true, "nearest_neighbours_Å": {"Ti–C": 2.17, "Zr–C": 2.29, "Ti–S": 2.52}, "neighbours": {"Zr": "3 C at 2.29 Å, 3 S at 2.65 Å, 4 Ti (3 at 3.03 and 1 at 3.55 Å) and 6 Zr at 3.26 Å [ZrC₃S₃ octahedron, angles 76 to 96°]", "Ti1": "3 C at 2.18 Å, 3 S at 2.52 Å, 9 Ti (3 at 2.89 and 6 at 3.26 Å) and 1 Zr at 3.55 Å [TiC₃S₃ octahedron, angles 81 to 97°]", "Ti2": "3 C at 2.18 Å, 3 S at 2.52 Å and 10 Ti (3 at 2.89, 6 at 3.26 and 1 at 3.36 Å) [TiC₃S₃ octahedron, angles 81 to 97°]", "Ti3": "3 C at 2.17 Å, 3 S at 2.53 Å, 3 Zr at 3.03 Å and 7 Ti (6 at 3.26 and 1 at 3.36 Å) [TiC₃S₃ octahedron, angles 80 to 98°]", "C1": "6 Ti at 2.18 Å", "C2": "3 Ti at 2.17 Å and 3 Zr at 2.29 Å", "S1": "6 Ti (3 at 2.52 and 3 at 2.53 Å)", "S2": "3 Ti at 2.52 Å and 3 Zr at 2.65 Å"}, "lowest_mixture_of_other_formulas": [{"formula": "Ti2CS", "space_group": "P6_3/mmc", "share_of_atoms": 0.75, "formation_energy_eV_per_atom": -1.427, "structure_is_from": "the Materials Project"}, {"formula": "Zr2CS", "space_group": "P6_3/mmc", "share_of_atoms": 0.25, "formation_energy_eV_per_atom": -1.552, "structure_is_from": "the Materials Project"}], "energy_above_that_mixture_meV_per_atom": 27}, "structure": {"cell": {"a": 3.264, "c": 11.47}, "sites": [["Zr", "1a", 0, 0, 0], ["Ti", "1a", 0, 0, 0.3091], ["Ti", "1b", "1/3", "2/3", 0.4999], ["Ti", "1b", "1/3", "2/3", 0.7931], ["C", "1c", "2/3", "1/3", 0.4043], ["C", "1c", "2/3", "1/3", 0.8866], ["S", "1a", 0, 0, 0.6464], ["S", "1b", "1/3", "2/3", 0.1626]], "relaxed_in": "r²SCAN", "before_relaxation": {"source": "a calculated one from the Open Quantum Materials Database", "space_group": "P3m1", "cell": {"a": 3.265, "c": 11.495}, "sites": [["Zr", "1a", 0, 0, 0], ["Ti", "1a", 0, 0, 0.3091], ["Ti", "1b", "1/3", "2/3", 0.4998], ["Ti", "1b", "1/3", "2/3", 0.7922], ["C", "1c", "2/3", "1/3", 0.4042], ["C", "1c", "2/3", "1/3", 0.8859], ["S", "1a", 0, 0, 0.6458], ["S", "1b", "1/3", "2/3", 0.1628]]}}, "notes_on_the_results": {"notes": ["Through its 3 C and 3 S, Zr shares a face with 1 Ti, edges with 6 Zr and 3 Ti, and corners with 9 Ti. Through its 3 C and 3 S, Ti1 shares a face with 1 Zr, edges with 9 Ti, and corners with 6 Zr and 3 Ti (Ti–C–Ti 180°). Through its 3 C and 3 S, Ti2 shares a face with 1 Ti, edges with 9 Ti, and corners with 9 Ti (Ti–C/S–Ti 136 to 180°). Through its 3 C and 3 S, Ti3 shares a face with 1 Ti, edges with 3 Zr and 6 Ti, and corners with 3 Zr and 6 Ti (Ti–S–Ti 136°).", "The formation energy is relative to ω-Zr (lower in r²SCAN than its usual form), ω-Ti (lower in r²SCAN than its usual form), graphite and orthorhombic S₈.", "No lower state came from starting with parallel spins.", "Its electrons could fill whole bands, but these overlap the next by at least 0.82 eV."]}, "run_times": {"relaxation_and_ground_state": ["The learned potential PET-MAD, first guess at the structure, which DFT may not use (8 atoms): 14 s on 4 vCPUs (AMD EPYC).", "r²SCAN single point, 5 runs (8 atoms): from 7 s (363 k-points, light settings) to 16 s (972 k-points) on 4 vCPUs (AMD EPYC), summing to 59 s.", "r²SCAN relaxation (8 atoms, 450 k-points, 5 steps): 8 s on 16 vCPUs (AMD EPYC).", "r²SCAN single point with band energies (8 atoms, 576 k-points, bands at 230 k-points): 8 s on 16 vCPUs (AMD EPYC).", "Together these used 9.1 vCPU-minutes."]}}